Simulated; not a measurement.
{"formula": "MoCr3Rh4", "space_group": "I4/mmm", "property": "magnetic ground state among collinear orders", "method": {"name": "r²SCAN", "program": "dft", "known_error": "On metals of V to Ni other than oxides and halides in our tests, it told rightly whether a magnet has a net moment or is an antiferromagnet in 82 of 96, made strong magnets' net moments 14% too large on average, and gave moments to 13 of 22 that have no magnetic order. Its competing phases and elements may have used any of our builds. Put on one zero, their energies agreed within 0.13 meV per atom in nine of ten, but about one magnetic run in fifty ended in another state."}, "notes": ["The moments are spins alone, and a site's is that within a sphere whose radius is about 0.4 of its atom's shortest bond.", "A label such as Cr1 counts that element's sites, in the structure's order.", "r²SCAN puts the magnetic metals Cr, Fe and Co too low in energy beside many of their compounds, so one that has been made can seem unstable, most of all where that element is among its competing phases.", "Plain r²SCAN's moments in the antiferromagnetic metals that we tested were about right where the measured ones are large, but 1 to 2 μB too high where those are about 2 μB or less. Plain r²SCAN also gives moments, small or large, to many metals that have no magnetic order.", "r²SCAN's large moments on Cr made several metals' volumes over 5% too large in our tests."], "caution": "Some of these results are doubtful; see the notes after them.", "values": {"magnetic_order": "antiferromagnetic", "kind_of_order_is_decided_in_this_method": true, "net_moment_μB_per_formula_unit": 0.0, "site_moments_μB": {"Mo": [0.51, -0.51], "Cr1": [2.69, -2.69], "Cr2": [2.94, -2.94], "Rh": [0.05, -0.05]}, "list_of_orders": [{"order": "the ground state's order (spins opposed in all of the Cr2–Cr2 pairs at 2.77 Å, none of the Cr1–Cr2 pairs at 3.60 Å and none of the Cr1–Cr1 pairs at 3.91 Å)", "energy_meV_per_magnetic_atom": -189}, {"order": "spins opposed in half of the Cr2–Cr2 pairs at 2.77 Å, all of the Cr1–Cr2 pairs at 3.60 Å and all of the Cr1–Cr1 pairs at 3.91 Å", "energy_meV_per_magnetic_atom": -142}, {"order": "spins opposed in all of the Cr2–Cr2 pairs at 2.77 Å, half of the Cr1–Cr2 pairs at 3.60 Å and none of the Cr1–Cr1 pairs at 3.91 Å", "energy_meV_per_magnetic_atom": -128}, {"order": "parallel spins on Cr1 and Cr2 with Mo opposed", "energy_meV_per_magnetic_atom": 0}]}, "structure": {"cell": {"a": 3.858, "c": 14.869}, "sites": [["Mo", "2a", 0, 0, 0], ["Cr", "2b", 0, 0, 0.5], ["Cr", "4e", 0, 0, 0.25], ["Rh", "8g", 0, 0.5, 0.1241]], "relaxed_in": "r²SCAN", "starting_structure": "a calculated one from the Alexandria database"}, "ground_state": {"method": "r²SCAN", "program": "dft", "energy_above_hull_meV_per_atom": 40}, "notes_on_the_results": {"notes": ["By their coarse meshes of k-points, the list's energies can be several meV off.", "Spins are opposed in all of the Cr2–Cr2 pairs at 2.73 Å and in none of the Cr1–Cr2 pairs at 3.72 Å. The spins form alternating (100) layers, 1.9 Å apart.", "This is the lowest state found from 11 collinear starts. The list's distances and energies, per Cr, are from rougher runs with fewer k-points, on the structure relaxed from parallel spins. With the two compared states relaxed and with the full k-points, this state lies 214 meV per Cr below the state whose large Cr spins are parallel. The list leaves out further states, from −96 up."]}}